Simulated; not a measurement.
{"formula": "Sc8GeSe4S3", "space_group": "R-3m", "property": "electric field gradients and quadrupole couplings", "method": {"name": "r²SCAN", "program": "dft", "known_error": "In our tests on 74 crystals, 83 quadrupole couplings of various elements lay typically 10% from the measured ones, and within 25% four times in five, though small ones can be far off."}, "notes": ["The gradients are for atoms at rest. Vzz is the tensor's principal value of largest size. A coupling is the size of eQVzz/h, for the isotope's tabulated quadrupole moment Q (Stone, IAEA, INDC(NDS)-0833, 2021). A site's number counts its element's sites in the structure's order."], "caution": "Some of these results are doubtful; see the notes after them.", "structure": {"cell": {"a": 7.573, "c": 18.804}, "sites": [["Sc", "6c", 0, 0, 0.2592], ["Sc", "18h", 0.166, 0.834, 0.5905], ["Ge", "3a", 0, 0, 0], ["Se", "3b", 0, 0, 0.5], ["Se", "9d", 0.5, 0, 0.5], ["S", "9e", 0.5, 0, 0]], "relaxed_in": "r²SCAN", "starting_structure": "a calculated one from the Alexandria database"}, "values": {"sites": {"Sc1": {"Vzz_1e21_V_per_m2": -0.06, "asymmetry": 0.0, "Vzz_axis": "along c", "isotope": "45Sc", "quadrupole_coupling_size_MHz": 0.294, "highest_NQR_line_MHz": 0.063}, "Sc2": {"Vzz_1e21_V_per_m2": -1.81, "asymmetry": 0.06, "Vzz_axis": "along its bonds to Ge and Se", "isotope": "45Sc", "quadrupole_coupling_size_MHz": 9.62, "highest_NQR_line_MHz": 2.06}, "Ge": {"Vzz_1e21_V_per_m2": 0.21, "asymmetry": 0.0, "isotope": "73Ge", "quadrupole_coupling_size_MHz": 0.983, "highest_NQR_line_MHz": 0.164}, "Se1": {"Vzz_1e21_V_per_m2": 2.61, "asymmetry": 0.0}, "Se2": {"Vzz_1e21_V_per_m2": 2.12, "asymmetry": 0.7}, "S": {"Vzz_1e21_V_per_m2": 0.62, "asymmetry": 0.44, "isotope": "33S", "quadrupole_coupling_size_MHz": 1.05, "highest_NQR_line_MHz": 0.539}}}, "ground_state": {"method": "r²SCAN", "program": "dft", "energy_above_hull_meV_per_atom": 26, "magnetic_order": "none"}, "notes_on_the_results": {"notes": ["At Sc1, a coarser mesh of k-points changes the gradient by 22%.", "At Ge, Se1, Se2 and S, a coarser mesh of k-points may change the gradient by up to a quarter, or by 0.04 × 10²¹ V/m² where it is small."]}, "run_times": {"this_property": ["r²SCAN single point with electric field gradients, 2 runs (16 atoms): 13 s (7×7×7 k-mesh) and 16 s (9×9×9 k-mesh) on 16 vCPUs (AMD EPYC)."]}}